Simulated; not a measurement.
{"formula": "Sc4C7", "space_group": "P2_1/c", "property": "electric field gradients and quadrupole couplings", "method": {"name": "r²SCAN", "program": "dft", "known_error": "In our tests on 74 crystals, 83 quadrupole couplings of various elements lay typically 10% from the measured ones, and within 25% four times in five, though small ones can be far off."}, "notes": ["The gradients are for atoms at rest. Vzz is the tensor's principal value of largest size. A coupling is the size of eQVzz/h, for the isotope's tabulated quadrupole moment Q (Stone, IAEA, INDC(NDS)-0833, 2021). A site's number counts its element's sites in the structure's order."], "caution": "Some of these results are doubtful; see the notes after them.", "structure": {"cell": {"a": 3.435, "b": 13.122, "c": 6.017, "beta": 106.07}, "sites": [["Sc", "4e", 0.0676, 0.1548, 0.1598], ["Sc", "4e", 0.3634, 0.0528, 0.7395], ["C", "2a", 0, 0, 0], ["C", "4e", 0.2732, 0.6027, 0.0528], ["C", "4e", 0.3722, 0.7, 0.0428], ["C", "4e", 0.4652, 0.2093, 0.9237]], "relaxed_in": "r²SCAN", "starting_structure": "a guess, made by putting other elements into another crystal's structure, and relaxing or resizing it with learned potentials"}, "values": {"sites": {"Sc1": {"Vzz_1e21_V_per_m2": -1.7, "asymmetry": 0.6, "Vzz_axis": "at 30° to its shortest bond (to C)", "isotope": "45Sc", "quadrupole_coupling_size_MHz": 9.03, "highest_NQR_line_MHz": 1.86}, "Sc2": {"Vzz_1e21_V_per_m2": -1.89, "asymmetry": 0.57, "Vzz_axis": "towards a neighbouring C", "isotope": "45Sc", "quadrupole_coupling_size_MHz": 10.1, "highest_NQR_line_MHz": 2.09}, "C1": {"Vzz_1e21_V_per_m2": 0.97, "asymmetry": 0.87}, "C2": {"Vzz_1e21_V_per_m2": -1.6, "asymmetry": 0.68}, "C3": {"Vzz_1e21_V_per_m2": -4.19, "asymmetry": 0.19}, "C4": {"Vzz_1e21_V_per_m2": -1.62, "asymmetry": 0.71}}}, "ground_state": {"method": "r²SCAN", "program": "dft", "energy_above_hull_meV_per_atom": 33, "magnetic_order": "none"}, "notes_on_the_results": {"notes": ["At C1, C2, C3 and C4, a coarser mesh of k-points may change the gradient by up to a quarter, or by 0.04 × 10²¹ V/m² where it is small.", "Where the asymmetry is near 1, Vzz's sign and axis say little."]}, "run_times": {"this_property": ["r²SCAN single point with electric field gradients, 2 runs (22 atoms): 13 s (336 k-points) and 28 s (792 k-points) on 16 vCPUs (AMD EPYC)."]}}